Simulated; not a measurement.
{"material": "amorphous SiO₂/largely crystalline HfO₂ with an oxide layer of 50% Ac and 50% Ce, at 3.6×10¹⁴ cations/cm²", "family": "thinner and thicker dipole layers between amorphous silica and largely crystalline hafnia", "design": {"dopant": "Ce", "codopant": "Ac", "share": 50, "cations": 4}, "added_cations_1e14_per_cm2": {"Ac": 1.81, "Ce": 1.81}, "method": "Learned potentials made this structure. NEP89 quenched the two films, and PET-MAD relaxed them, and then, with every mass set to 25 u, melted the middle of the stack at 5000 K, held it at 3200 K for 4.5 ps, cooled it to 1400 K in 9 ps and then to 100 K, and relaxed it. r²SCAN at 500 eV (PAW, Γ point, dipole correction) then relaxed it for up to 12 steps, towards 0.12 eV/Å. Atoms tagged 0 stayed where the potentials put them, and those tagged 2 moved as one body. The undoped stacks' and crystalline oxides' values were calculated beforehand in the DFT code, with the same PAW files. A threshold shift is the vacuum step of a blank, which is the same stack with a layer of HfO₂, less this stack's. The blank's layer has as many cations as this one. What HSE06 adds to the blank is taken from a blank with eight. No cell was tested for whether bonds still join the silica to the hafnia.", "check_against_measurements": "At this dose the method failed its check. With La, Al and Y, mean shifts from the blank were 0.165 V off, where predicting no shift gives 0.166, though the three came out in the measured order. From the stack with no layer, which wasn't the check's zero, they were 0.05 V off. The measured values were interpolated or scaled from other doses, and the other elements and quantities are unchecked at this one. No measured shift was compared for Ac. No measured shift was compared for Ce.", "limits": "There is no silicon channel, gate metal or fixed charge, and the layer was put at the interface by hand. The potentials have no explicit long-range electrostatics. PET-MAD's energies favour large dipoles more than r²SCAN's do, so it probably exaggerates differences between layers. The slab's free faces can set its gap. The melt's height is fixed by an assumed volume for each oxide, which the added thickness mostly repeats.", "note": "This is one small glass. Its step scatters from glass to glass by 0.6 to 1.2 V, depending on the layer, so only the mean of many is a prediction. A state's shares are as the DFT code divides it among the atoms, and another division would give other shares.", "zero_of_the_shifts": "The blank only adds HfO₂ to HfO₂, which should shift nothing, yet its vacuum step lies 0.21 ± 0.05 V from that of the stack with no layer, for an unknown cause. So the zero of these shifts is unsure by about that much, and those from the blank were mostly more negative than the measured ones.", "threshold_shift_of_all_cells_V": {"mean": -0.385, "standard_error": 0.079, "cells": 124, "mean_from_the_stack_with_no_layer": -0.179}, "r2SCAN": {"vacuum_step_hafnia_less_silica_eV": -1.33, "slab_gap_eV": 1.734, "highest_filled_state_shares": {"O": 0.93, "Si": 0.02, "Hf": 0.02, "Ce": 0.0, "Ac": 0.04}, "lowest_empty_state_shares": {"O": 0.03, "Si": 0.0, "Hf": 0.0, "Ce": 0.97, "Ac": 0.0}, "threshold_shift_V": -0.268, "largest_force_left_eV_per_angstrom": 0.048, "dopants": {"Ac": {"effective_coordination_number": 5.29, "oxygen_bond_angstrom": 2.562, "share_of_its_oxygens_on_Si": 0.58, "share_of_its_oxygens_on_Hf": 0.67}, "Ce": {"effective_coordination_number": 5.54, "oxygen_bond_angstrom": 2.244, "share_of_its_oxygens_on_Si": 0.33, "share_of_its_oxygens_on_Hf": 0.67}}, "Si_O_Si_bridges": 42, "oxygens_on_one_Si": 12, "O_O_bonds": 0}, "structure_from_the_learned_potentials": {"cell_angstrom": [10.5, 10.5, 28.0], "elements": "O O Si O O Si O Si Si O O O Si O O O O O O O O O O Si O O O O O Si Si O Si Si O O O O Si O O O O Si Si O Si Si Si O O Si Si O Si O O O Si O O O Si O Si O O Si O O O Si O O Hf O O O Hf O Hf O O O O O O Hf O O Hf O O O O O Hf O Hf O Hf O Hf O Hf Hf O Hf Hf Hf O Hf O O Hf O O Hf O Hf O Hf O O O O O O O O Hf Hf O Hf O O O O Hf O Hf O O O O O O O O Ce O Ce Ac O Ac", "tags": "10111001000001111011110001100110010111100010001010000010110100100001101012122121121112211211112112221122221222212121212211221221111211122221121211111111111", "positions_angstrom": [[4.432, 8.265, 12.067], [4.267, 9.809, 8.687], [3.279, 1.269, 11.65], [2.027, 5.47, 14.652], [2.212, 2.501, 11.932], [1.011, 0.326, 6.64], [6.202, 9.382, 6.767], [4.986, 6.731, 11.501], [4.406, 6.244, 7.109], [1.91, 1.123, 5.538], [3.037, 5.492, 7.499], [6.726, 3.792, 5.079], [10.164, 8.204, 6.527], [1.166, 6.588, 9.806], [10.042, 3.111, 14.704], [8.259, 2.402, 16.767], [8.214, 3.065, 11.606], [7.624, 4.59, 7.497], [2.388, 9.068, 10.232], [5.543, 6.038, 17.426], [2.998, 2.654, 17.096], [2.979, 1.058, 10.064], [8.337, 10.475, 7.757], [10.288, 6.881, 9.069], [7.386, 8.302, 8.806], [2.094, 3.869, 9.312], [7.755, 9.2, 11.32], [5.408, 3.419, 7.361], [9.9, 5.67, 8.063], [8.836, 9.254, 14.733], [2.878, 8.813, 11.75], [10.489, 1.35, 7.345], [3.357, 1.663, 6.065], [1.528, 3.542, 10.792], [8.288, 2.269, 6.426], [0.056, 3.017, 10.56], [1.666, 4.902, 11.687], [3.66, 6.374, 10.593], [7.696, 7.913, 10.325], [9.252, 4.658, 5.575], [2.946, 2.609, 7.346], [0.332, 9.541, 5.914], [1.947, 7.557, 12.187], [2.288, 4.052, 7.674], [7.985, 3.82, 6.107], [8.599, 2.178, 9.061], [9.142, 2.258, 10.597], [4.647, 9.438, 7.146], [2.812, 10.218, 9.182], [0.233, 6.815, 5.892], [1.908, 10.267, 7.864], [6.268, 4.406, 8.35], [8.918, 1.454, 7.664], [4.84, 5.424, 5.743], [3.328, 5.956, 15.437], [10.433, 8.205, 8.141], [4.065, 7.423, 15.332], [6.256, 3.921, 9.883], [7.622, 9.087, 7.421], [9.121, 7.106, 10.216], [4.16, 0.255, 6.293], [5.475, 5.844, 8.317], [8.556, 10.318, 12.201], [4.175, 7.852, 6.899], [10.364, 5.351, 6.53], [8.543, 8.26, 6.368], [1.026, 4.237, 6.673], [2.099, 6.34, 11.08], [9.401, 0.743, 11.162], [4.233, 2.712, 5.149], [5.211, 5.524, 12.516], [5.255, 3.833, 5.764], [0.165, 9.537, 17.446], [6.688, 0.768, 22.861], [8.351, 2.131, 14.628], [6.691, 4.267, 22.87], [1.436, 0.766, 22.861], [5.656, 4.235, 19.254], [2.732, 9.508, 22.492], [3.023, 6.05, 17.114], [7.006, 6.006, 18.736], [9.458, 2.516, 21.102], [5.571, 7.826, 19.244], [6.932, 3.34, 14.081], [7.64, 0.794, 13.134], [9.129, 7.768, 22.913], [6.736, 6.014, 20.909], [4.269, 7.805, 17.551], [5.542, 2.51, 17.315], [6.732, 9.518, 20.904], [1.704, 5.983, 18.821], [8.072, 0.635, 18.655], [0.345, 7.693, 19.237], [0.438, 6.026, 17.216], [6.737, 2.524, 20.907], [0.308, 0.836, 19.263], [1.729, 2.559, 18.803], [1.484, 6.012, 20.909], [2.734, 2.512, 22.495], [6.688, 7.769, 22.862], [6.749, 9.543, 18.821], [2.808, 0.811, 18.899], [7.984, 9.514, 22.487], [4.204, 9.51, 21.102], [0.07, 0.766, 21.387], [7.985, 2.514, 22.491], [5.561, 0.765, 19.232], [7.985, 6.014, 22.494], [2.733, 6.009, 22.496], [0.07, 7.764, 21.388], [3.878, 7.762, 22.919], [6.931, 2.473, 18.733], [3.882, 4.26, 22.921], [0.372, 4.251, 19.192], [5.319, 7.762, 21.391], [4.204, 4.559, 15.49], [4.207, 6.012, 21.108], [9.685, 0.809, 17.468], [1.436, 7.761, 22.864], [0.073, 4.265, 21.392], [8.093, 4.16, 18.805], [1.709, 9.514, 18.796], [9.129, 0.762, 22.912], [9.456, 9.516, 21.096], [5.588, 9.523, 17.139], [3.877, 0.756, 22.914], [1.487, 2.522, 20.908], [3.062, 9.465, 17.245], [2.926, 4.299, 19.007], [0.447, 2.378, 17.183], [4.181, 0.817, 17.316], [5.324, 4.264, 21.395], [2.865, 7.718, 19.026], [4.396, 4.228, 17.557], [8.345, 6.036, 17.144], [4.209, 2.514, 21.108], [1.483, 9.513, 20.905], [9.132, 4.263, 22.915], [5.318, 0.762, 21.389], [4.035, 0.836, 15.352], [9.704, 7.628, 17.412], [1.44, 4.264, 22.869], [9.004, 0.216, 15.561], [9.457, 6.015, 21.105], [8.072, 8.024, 18.594], [7.272, 8.93, 14.636], [9.612, 8.1, 15.507], [6.419, 7.053, 10.823], [9.511, 9.518, 13.252], [6.194, 3.532, 12.096], [2.899, 10.312, 12.442], [9.561, 4.265, 17.119], [5.138, 9.56, 14.302], [4.702, 1.719, 12.177], [2.085, 3.138, 14.739]]}, "structure_after_r2SCAN": {"cell_angstrom": [10.5, 10.5, 28.0], "elements": "O O Si O O Si O Si Si O O O Si O O O O O O O O O O Si O O O O O Si Si O Si Si O O O O Si O O O O Si Si O Si Si Si O O Si Si O Si O O O Si O O O Si O Si O O Si O O O Si O O Hf O O O Hf O Hf O O O O O O Hf O O Hf O O O O O Hf O Hf O Hf O Hf O Hf Hf O Hf Hf Hf O Hf O O Hf O O Hf O Hf O Hf O O O O O O O O Hf Hf O Hf O O O O Hf O Hf O O O O O O O O Ce O Ce Ac O Ac", "tags": "10111001000001111011110001100110010111100010001010000010110100100001101012122121121112211211112112221122221222212121212211221221111211122221121211111111111", "positions_angstrom": [[4.471, 8.26, 11.964], [4.267, 9.809, 8.687], [3.353, 1.265, 11.569], [2.286, 5.473, 14.402], [2.314, 2.515, 11.884], [1.011, 0.326, 6.64], [6.202, 9.382, 6.767], [4.978, 6.705, 11.447], [4.406, 6.244, 7.109], [1.91, 1.123, 5.538], [3.037, 5.492, 7.499], [6.726, 3.792, 5.079], [10.164, 8.204, 6.527], [1.163, 6.599, 9.807], [10.132, 3.218, 14.51], [8.495, 2.403, 16.522], [8.308, 2.975, 11.663], [7.624, 4.59, 7.497], [2.374, 9.066, 10.215], [5.832, 6.06, 17.122], [3.279, 2.686, 16.866], [2.987, 1.07, 10.004], [8.337, 10.475, 7.757], [10.288, 6.881, 9.069], [7.386, 8.302, 8.806], [2.124, 3.88, 9.304], [7.716, 9.147, 11.292], [5.408, 3.419, 7.361], [9.9, 5.67, 8.063], [9.12, 9.232, 14.52], [2.91, 8.816, 11.72], [10.489, 1.35, 7.345], [3.357, 1.663, 6.065], [1.56, 3.542, 10.774], [8.288, 2.269, 6.426], [0.117, 2.95, 10.54], [1.642, 4.898, 11.666], [3.647, 6.334, 10.561], [7.689, 7.858, 10.303], [9.252, 4.658, 5.575], [2.946, 2.609, 7.346], [0.332, 9.541, 5.914], [1.987, 7.564, 12.178], [2.288, 4.052, 7.674], [7.985, 3.82, 6.107], [8.599, 2.178, 9.061], [9.192, 2.221, 10.57], [4.647, 9.438, 7.146], [2.808, 10.207, 9.169], [0.233, 6.815, 5.892], [1.908, 10.267, 7.864], [6.268, 4.406, 8.35], [8.918, 1.454, 7.664], [4.84, 5.424, 5.743], [3.601, 5.962, 15.15], [10.433, 8.205, 8.141], [4.336, 7.429, 15.063], [6.304, 3.921, 9.878], [7.622, 9.087, 7.421], [9.117, 7.073, 10.208], [4.16, 0.255, 6.293], [5.475, 5.844, 8.317], [8.623, 10.256, 12.065], [4.175, 7.852, 6.899], [10.364, 5.351, 6.53], [8.543, 8.26, 6.368], [1.026, 4.237, 6.673], [2.094, 6.337, 11.083], [9.432, 0.666, 10.999], [4.233, 2.712, 5.149], [5.192, 5.51, 12.483], [5.255, 3.833, 5.764], [0.43, 9.57, 17.182], [6.972, 0.799, 22.555], [8.522, 2.144, 14.418], [6.975, 4.298, 22.564], [1.721, 0.797, 22.555], [5.94, 4.267, 18.955], [3.016, 9.539, 22.186], [3.31, 6.058, 16.838], [7.285, 6.044, 18.42], [9.742, 2.547, 20.796], [5.837, 7.86, 18.931], [6.988, 3.279, 14.016], [7.707, 0.694, 13.035], [9.413, 7.799, 22.607], [7.02, 6.045, 20.603], [4.535, 7.835, 17.221], [5.815, 2.535, 17.024], [7.017, 9.549, 20.598], [1.988, 6.004, 18.522], [8.342, 0.642, 18.36], [0.621, 7.716, 18.942], [0.713, 6.04, 16.929], [7.021, 2.555, 20.601], [0.57, 0.9, 18.966], [1.989, 2.593, 18.512], [1.769, 6.043, 20.603], [3.019, 2.543, 22.189], [6.973, 7.8, 22.556], [7.011, 9.568, 18.512], [3.067, 0.829, 18.619], [8.268, 9.545, 22.181], [4.489, 9.541, 20.796], [0.355, 0.797, 21.081], [8.269, 2.545, 22.185], [5.831, 0.79, 18.932], [8.269, 6.046, 22.188], [3.017, 6.04, 22.19], [0.354, 7.796, 21.082], [4.162, 7.793, 22.613], [7.21, 2.496, 18.422], [4.167, 4.291, 22.615], [0.638, 4.266, 18.879], [5.603, 7.793, 21.085], [4.462, 4.552, 15.226], [4.491, 6.043, 20.802], [9.964, 0.836, 17.192], [1.72, 7.792, 22.558], [0.358, 4.296, 21.086], [8.365, 4.192, 18.472], [1.993, 9.531, 18.493], [9.413, 0.793, 22.606], [9.74, 9.547, 20.79], [5.848, 9.578, 16.828], [4.161, 0.788, 22.608], [1.771, 2.553, 20.602], [3.321, 9.493, 16.942], [3.203, 4.335, 18.747], [0.729, 2.402, 16.852], [4.445, 0.84, 17.047], [5.608, 4.295, 21.089], [3.138, 7.743, 18.715], [4.671, 4.257, 17.284], [8.626, 6.073, 16.834], [4.494, 2.545, 20.802], [1.767, 9.544, 20.599], [9.417, 4.294, 22.609], [5.603, 0.793, 21.083], [4.262, 0.911, 15.094], [9.99, 7.641, 17.134], [1.724, 4.296, 22.563], [9.3, 0.236, 15.284], [9.741, 6.046, 20.799], [8.339, 8.055, 18.287], [7.577, 8.842, 14.519], [10.002, 8.123, 15.238], [6.432, 6.966, 10.785], [9.703, 9.498, 13.003], [6.25, 3.561, 12.072], [2.975, 10.33, 12.373], [9.828, 4.294, 16.781], [5.499, 9.685, 14.011], [4.8, 1.711, 12.032], [2.36, 3.104, 14.569]]}, "run_times": ["melt and quench of 2 cells with the learned potential PET-MAD, 64 runs (155 atoms): 1,849 to 4,348 s each on 4 vCPUs (AMD EPYC, Intel Xeon).", "r²SCAN relaxation, 128 runs (155 atoms): 403 to 8,822 s each on 16 vCPUs (AMD EPYC, Intel Xeon).", "HSE06 single point, 4 runs (155 atoms): 722 to 1,228 s each on 16 vCPUs (AMD EPYC, Intel Xeon)."]}